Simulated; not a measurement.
{"formula": "MnPd", "space_group": "P4/mmm", "property": "relaxed structure and ground state", "method": {"name": "LAK", "program": "VASP 6.6.1", "in_general": "The crystal is relaxed with density functional theory in VASP, a plane-wave PAW code, using LAK, a meta-GGA functional, with spin. DFT starts from a learned potential's guess (PET-MAD or PET-OMat) where that lies near the starting structure, and from the starting structure too where the guess goes far. A few collinear magnetic orders are tried wherever a moment survives, and the relaxation keeps the starting symmetry unless such an order lowers it. All this is at 0 K, for perfectly ordered crystals, without zero-point energy, spin–orbit coupling, a Hubbard U or long-range dispersion forces. VASP gives the energies, forces and stresses, and our own optimiser moves the atoms and the cell, with the stress corrected for the finite cutoff."}, "values": {"volume_Å3_per_atom": 15.76, "density_g_per_cm3": 8.5, "formation_energy_eV_per_atom": -0.465, "band_gap_eV": 0.0, "magnetic_order": "antiferromagnetic", "net_spin_moment_μB_per_formula_unit": 0.0, "largest_atomic_spin_moment_μB": 4.25}, "structure": {"cell": {"a": 2.937, "c": 3.653}, "sites": [["Mn", "1a", 0, 0, 0], ["Pd", "1d", 0.5, 0.5, 0.5]], "relaxed_in": "LAK", "starting_structure": "a calculated one from the Materials Project", "before_relaxation": {"space_group": "Pm-3m", "cell": {"a": 3.11}, "sites": [["Mn", "1a", 0, 0, 0], ["Pd", "1b", 0.5, 0.5, 0.5]]}}, "measured": ["Measured at an unlisted temperature: a = 2.877 Å and c = 3.585 Å (Philosophical Magazine, Serie 8 16, 1063, 1967; COD 1522067). The relaxed volume is 6.2% larger."], "notes_on_the_results": {"notes": ["Relaxed MnPd: space group P4/mmm, 2 atoms in the primitive cell, 15.76 Å³ per atom, 8.50 g/cm³", "The crystal began in space group Pm-3m with 2 atoms in the primitive cell, and lost some of that symmetry.", "Neighbours: Mn has 8 Pd at 2.77 Å and 4 Mn at 2.94 Å [cuboctahedron]. Pd has 8 Mn at 2.77 Å and 4 Pd at 2.94 Å [cuboctahedron].", "Formation energy: −0.465 eV per atom, from antiferromagnetic δ-Mn (space group Im-3m, not its usual form) and fcc Pd (space group Fm-3m, ferromagnetic in LAK, unlike the real metal).", "Magnetism: antiferromagnetic, with no net moment. Spins are opposed in all of the Mn–Mn pairs at 2.94 Å and in none at 3.65 Å. The spins form alternating (110) layers, 2.1 Å apart. The moments within atomic spheres, whose radii are about 0.4 of each atom's shortest bond and so grow with it, are Mn ±4.25 μB.", "This is the lowest state found from seven collinear starts. On the structure relaxed from parallel spins, rougher runs with fewer k-points give the states these energies in meV per Mn, by the share of Mn–Mn pairs that are opposed: parallel, 0; 1/6 at 3.18 Å, +32; 1/3 at 3.18 Å, +60; half at 3.18 Å, +66; all at 3.18 Å, +68; this order (2/3 at 3.18 Å), +109. With each relaxed and with the full k-points, this state lies 9.2 meV per Mn below parallel spins.", "This order ends lower than in the list, after a relaxation that strains the crystal by up to 13.9%.", "Band gap (LAK): none, so it is a metal. Its electrons could fill whole bands, but these overlap the next by at least 1.59 eV. The density of states at the Fermi level, averaged over about 0.1 eV, is 0.14 per eV per atom."]}, "run_times": {"this_calculation": ["VASP, LAK single point, 10 runs (spin-polarised, light settings): from 41 s (2 atoms, 256 k-points) to 12 min (8 atoms, 432 k-points) on 4 vCPUs, summing to 31 min.", "VASP, LAK single point (8 atoms, 432 k-points, spin-polarised, light settings): 7.7 min on 16 vCPUs (AMD EPYC).", "The learned potential PET-OMat, finite-difference Hessian to precondition DFT's relaxation, 7 runs: from 6 s (2 atoms) to 10 s (4 atoms) on 4 vCPUs (AMD EPYC), summing to 58 s.", "VASP, LAK relaxation (2 atoms, 1,458 k-points, spin-polarised, 4 steps): 4.7 min on 4 vCPUs (AMD EPYC).", "VASP, LAK relaxation, 6 runs (spin-polarised): from 2.4 min (2 atoms, 3,456 k-points, 3 steps) to 13 min (4 atoms, 1,620 k-points, 4 steps) on 16 vCPUs, summing to 43 min.", "VASP, LAK single point with band energies (4 atoms, 1,620 k-points, bands at 183 k-points, spin-polarised): 8.0 min on 16 vCPUs (AMD EPYC).", "Together these used 18 vCPU-hours."]}}